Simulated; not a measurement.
{"what": "Modifying a surface, as before an etch: added Cl, on bare Rh(111)", "coverage": "6 Cl atoms in the cell, which is 8.0 per nm², or 1/2 for each (1×1) cell of the unreconstructed face", "series": "The coverage changes, through 1, 3, 4, 6, 9 and 12 in the cell.", "method": "Plane-wave PAW DFT in our DFT code, with a smooth cutoff centred on 570 eV, a shifted 4×4 mesh, a dipole correction, and Gaussian smearing of 0.2 eV, extrapolated to zero. Slabs and gases were relaxed in r²SCAN+rVV10. RPBE and rev-vdW-DF2 are single points on the r²SCAN+rVV10 structures and lattice, and of those only rev-vdW-DF2 has dispersion. The cell keeps the untreated lattice, so a modified layer can be strained. Energies have no zero-point, thermal or spin–orbit terms, and none is a barrier. Each slab's energy had a search for lower electronic states, spin-polarised ones included. Each gas is the lowest of a few shapes, in each functional's own lowest spin, which needn't be the measured ground state.", "starting_surface": "Rh₆₀, over 74.6 Å². The slab was cut from the bulk crystal, with 5 atomic layers. The lowest 2 are held at the bulk's places.", "search": "Basin hopping with short anneals, on the learned potentials PET-MAD-XS and PET-MAD-S (1.6), which have no spin, tried 11,973 structures, with the added atoms on the surface, in its bonds and beneath it. The lowest structures at a lower coverage (repeated at other sites) and with other added elements were also tried here, first on a learned potential. The surface's own atoms could move, but none was added or lost. A structure didn't count if a molecule had come off, if two like added atoms had bonded, if one lay among the held atoms, or if it stood over 6 Å above the starting top. DFT calculated 17 of them and relaxed 13, with PET-MAD-S choosing the optimiser's steps. The lowest in this cell needn't be the real surface's form, nor one that it can reach.", "known_errors": "This kind's check against measurements passed for structures, and missed for energies and levels. In r²SCAN+rVV10, 25 bond lengths of adatoms on metals, Si and Ge were off by a mean 1.3% (0.03 Å), and the commonest site was right in all 30 layers, though for I on Ni(100) the lowest structure was a rebuilt one, and not the measured overlayer. It overbound H, O, Cl and I on metals by a mean 12% of the bond to the free atom (0.41 eV in 14 cases, against a mark of 8%), and by 28% in the four with a halogen. On those 14, rev-vdW-DF2 erred by 12% and RPBE by 5%. They take the lowest calculated coverage, which can be below the measured one. In r²SCAN+rVV10, eight changes of a work function, ionisation energy or electron affinity were off by a mean 38% (0.51 eV, against a mark of 25%), and 11 of 12 measured signs were right. The largest error was 87% (2.6 eV), for O on diamond, where the search found a rebuilt layer that the real surface needn't have. Against nine measured enthalpies of reactions among main-group gases, the bare electronic energies were off by a mean 2% (0.16 eV) in r²SCAN+rVV10, 8% in RPBE, 5% in rev-vdW-DF2 and 2% in HSE06. Against four of tungsten's fluorides, which also lack spin–orbit coupling, r²SCAN+rVV10 overbound by a mean 7% (0.9 eV). Removal energies haven't been checked against measurements, and aren't etch rates. They can jump by several eV between coverages, with how well the hole heals. Of about 1,600 whose remaining atoms another calculation also reached, a fifth were over 10% lower with the rest in its lowest known form. RPBE's removal energies can be far below the others'. In one test each on Si, TiN and HfO₂, relaxing the slabs in RPBE at its own volume raised them by 1, 5 and 19% (up to 0.65 eV), which closed under a fifth of that difference. A second search, twice as hard and from another seed, ended over 0.05 eV a cell above or below the first in 3 of 78 plain overlayers, and in 33 of 76 rebuilt layers. Those 33 differed by a median 3% of the mean reaction energy (0.04 eV), and four by over 10%. On the same structures and one k-point, VASP differed from our DFT code by a mean 0.7% in both 173 reaction energies (0.01 eV) and 100 removal energies (0.03 eV).", "doubts": ["Some of these results are doubtful; see the notes after them."], "lowest_structure_in_r²SCAN+rVV10": "The added atoms lie on the surface, and break none of its back bonds.", "reaction_energies_eV (negative is downhill)": [{"reaction": "1/2 Cl₂(g) → Cl(surface)", "mean_from_the_starting_surface": {"r²SCAN+rVV10": -2.03, "RPBE": -1.21, "rev-vdW-DF2": -1.78}, "methods_on_its_sign": "they agree", "mean_from_4_to_6_in_the_cell": {"r²SCAN+rVV10": -1.3, "RPBE": -0.52, "rev-vdW-DF2": -1.14}}, {"reaction": "Cl(g) → Cl(surface)", "mean_from_the_starting_surface": {"r²SCAN+rVV10": -3.34, "RPBE": -2.5, "rev-vdW-DF2": -3.2}, "methods_on_its_sign": "they agree"}, {"reaction": "HCl(g) → Cl(surface) + 1/2 H₂(g)", "mean_from_the_starting_surface": {"r²SCAN+rVV10": -1.07, "RPBE": -0.3, "rev-vdW-DF2": -0.92}, "methods_on_its_sign": "they agree"}], "taking_off_an_atom": {"about": "The energy to take one atom of the surface into the gas, alone or with ligands from within 5 Å. PET-MAD-S ranked up to 12 unlike atoms that have enough within that reach, mostly with only their own and the nearest others, and DFT relaxed what the easiest of those left behind. That had no further search, so each value is an upper bound on its reaction's energy in this cell. A lone atom was taken from a modified site. Bonds and moves are net changes, since a like atom can drop into the hole. Only these products were tried.", "from_this_surface": [{"leaves_as": "RhCl(g)", "its_unpaired_electrons_in_r²SCAN+rVV10": 2, "energy_eV": {"r²SCAN+rVV10": 5.35, "RPBE": 3.49, "rev-vdW-DF2": 5.42}, "methods_on_the_sign": "they agree", "bonds_cut": {"Rh–Rh": 9, "Rh–Cl": 2}, "net_bonds_gained_by_the_rest": {"Rh–Cl": 1}, "its_ligands": "It had 1 of its 1 ligand already.", "atoms_tried": 7, "largest_move_of_the_rest_Å": 1.51, "doubts": ["Some of these results are doubtful; see the notes after them."], "notes_on_the_results": {"doubts": ["It's magnetic in r²SCAN+rVV10 (4.8 μB over all atoms) but hardly or not at all in RPBE, so that may be r²SCAN's known excess of magnetism."]}}, {"leaves_as": "RhCl₃(g)", "its_unpaired_electrons_in_r²SCAN+rVV10": 2, "energy_eV": {"r²SCAN+rVV10": 5.81, "RPBE": 2.82, "rev-vdW-DF2": 5.43}, "methods_on_the_sign": "they agree", "bonds_cut": {"Rh–Rh": 9, "Rh–Cl": 6}, "net_bonds_gained_by_the_rest": {"Rh–Cl": 4}, "its_ligands": "It had 3 of its 3 ligands already.", "atoms_tried": 7, "largest_move_of_the_rest_Å": 1.16, "doubts": ["Some of these results are doubtful; see the notes after them."], "notes_on_the_results": {"doubts": ["It's magnetic in r²SCAN+rVV10 (6.2 μB over all atoms) but hardly or not at all in RPBE, so that may be r²SCAN's known excess of magnetism."]}}], "from_the_starting_surface": [{"leaves_as": "Rh(g)", "its_unpaired_electrons_in_r²SCAN+rVV10": 3, "energy_eV": {"r²SCAN+rVV10": 7.18, "RPBE": 6.11, "rev-vdW-DF2": 7.41}, "methods_on_the_sign": "they agree", "bonds_cut": {"Rh–Rh": 9}, "atoms_tried": 1, "largest_move_of_the_rest_Å": 0.04, "doubts": ["Some of these results are doubtful; see the notes after them."], "notes_on_the_results": {"doubts": ["It's magnetic in r²SCAN+rVV10 (10.7 μB over all atoms) but hardly or not at all in RPBE, so that may be r²SCAN's known excess of magnetism.", "In r²SCAN+rVV10 the program warned of: unconfirmed state.", "In RPBE the program warned of: unconfirmed state.", "In rev-vdW-DF2 the program warned of: unconfirmed state."]}}]}, "the_modified_layer": {"about": "All in r²SCAN+rVV10, as means over each group. For the surface's own atoms, two numbers are the values before and after the modification. Bonds are judged by distance. A back bond joins two of the starting surface's atoms, other than H and terminal groups, and counts as broken once it's 25% longer or another atom has gone into it. ICOHP (more negative for a stronger covalent bond, and not a bond energy) and the bond order ICOBI come from our DFT code's own, still provisional projection, and compare only between bonds of the same elements. Bader's charges are left out where their basins are in doubt. Löwdin's depend on the projection, and show only trends.", "added_atoms": [{"atoms": "3 Cl, bonded to 3 Rh, in an fcc hollow", "height_over_those_Å": 1.94, "Bader_charge_e": -0.38, "Löwdin_charge_e": -0.22, "Cl–Rh": {"length_Å": 2.504, "range_Å": [2.38, 2.78], "ICOHP_eV": -1.66, "ICOBI": 0.24}}, {"atoms": "2 Cl, bonded to 2 Rh", "height_over_those_Å": 1.97, "Bader_charge_e": -0.38, "Löwdin_charge_e": -0.23, "Cl–Rh": {"length_Å": 2.388, "ICOHP_eV": -2.17, "ICOBI": 0.33}}, {"atoms": "1 Cl, bonded to 1 Rh", "height_over_those_Å": 2.22, "Bader_charge_e": -0.42, "Löwdin_charge_e": -0.33, "Cl–Rh": {"length_Å": 2.278, "ICOHP_eV": -3.03, "ICOBI": 0.46}}], "lowest_and_highest_added_atom_over_the_starting_top_Å": [1.9, 2.24], "mean_distance_to_the_nearest_like_added_atom_Å": {"Cl": 3.26}, "the_surface's_atoms": [{"atoms": "11 Rh, bonded to 1 Cl of the added atoms", "rise_Å": 0.01, "Bader_charge_e": [-0.05, 0.16], "change_of_Löwdin_charge_e": 0.15, "size_of_the_Hirshfeld_moment_μB": [0.26, 0.02], "back_bonds_an_atom": {"before": 9.0, "kept": 9.0}, "kept_back_bonds": {"to": "Rh", "length_Å": [2.668, 2.668], "ICOHP_eV": [-1.27, -1.19], "ICOBI": [0.255, 0.228]}}, {"atoms": "1 Rh, bonded to 3 Cl of the added atoms", "rise_Å": -0.03, "Bader_charge_e": [-0.05, 0.2], "change_of_Löwdin_charge_e": 0.17, "size_of_the_Hirshfeld_moment_μB": [0.26, 0.05], "back_bonds_an_atom": {"before": 9.0, "kept": 9.0}, "kept_back_bonds": {"to": "Rh", "length_Å": [2.668, 2.677], "ICOHP_eV": [-1.27, -1.15], "ICOBI": [0.255, 0.222]}}], "broken_back_bonds_in_the_cell": 0, "the_cell's_net_and_summed_absolute_moments_μB": {"before": [8.81, 10.3], "after": [2.84, 4.7], "note": "3.8 of that last sum lies on the held atoms at the slab's back, and not in the modified layer."}}, "levels_eV": {"work_function_before_and_after": {"r²SCAN+rVV10": [5.24, 5.93], "RPBE": [4.99, 5.6], "rev-vdW-DF2": [5.44, 5.89]}, "its_change": {"r²SCAN+rVV10": 0.69, "RPBE": 0.61, "rev-vdW-DF2": 0.45}}, "other_structures": {"others_that_r²SCAN+rVV10_relaxed_to_within_0.01_to_0.2_eV_a_cell": 6, "some_with_other_sites_or_bonds (which needn't be the next lowest)": [{"r²SCAN+rVV10_energy_above_this_one_eV_a_cell": 0.01, "added_atoms": "4 Cl bonded to 2 Rh; 2 Cl bonded to 3 Rh, in an fcc hollow. Broken bonds of the surface's own: 0."}, {"r²SCAN+rVV10_energy_above_this_one_eV_a_cell": 0.04, "added_atoms": "3 Cl bonded to 2 Rh; 3 Cl bonded to 3 Rh, in an fcc hollow. Broken bonds of the surface's own: 0."}]}, "structure": {"about": "Relaxed in r²SCAN+rVV10, in Cartesian Å, and without its 36 deepest atoms.", "cell": [[9.279, 0.0, 0.0], [-4.639, 8.036, 0.0], [0.0, 0.0, 28.0]], "added": ["Cl 0.98 5.36 12.93", "Cl 2.78 2.24 12.70", "Cl 7.42 0.45 12.70", "Cl -2.13 7.06 12.63", "Cl 7.15 3.66 12.63", "Cl 4.33 5.36 12.59"], "others": ["Rh 3.88 1.38 10.73", "Rh 8.52 1.30 10.73", "Rh 1.54 2.68 10.73", "Rh 1.54 8.03 10.73", "Rh 1.50 5.36 10.72", "Rh -0.75 6.74 10.71", "Rh -0.75 3.98 10.71", "Rh 1.54 0.01 10.69", "Rh 6.18 2.67 10.69", "Rh 3.84 4.02 10.67", "Rh 3.84 6.70 10.67", "Rh -3.09 5.36 10.67", "Rh 5.41 1.34 8.59", "Rh 0.77 1.33 8.59", "Rh 0.75 4.01 8.57", "Rh 0.75 6.70 8.57", "Rh -1.55 5.36 8.55", "Rh 3.09 2.69 8.54", "Rh 3.09 8.02 8.54", "Rh 3.06 5.36 8.54", "Rh 5.41 4.02 8.54", "Rh 5.41 6.69 8.54", "Rh 3.10 0.01 8.54", "Rh -1.54 2.66 8.54"]}, "notes_on_the_results": {"doubts": ["It's magnetic in r²SCAN+rVV10 (4.7 μB over all atoms) but hardly or not at all in RPBE, so that may be r²SCAN's known excess of magnetism.", "Of the starting surface: It's magnetic in r²SCAN+rVV10 (10.3 μB over all atoms) but hardly or not at all in RPBE, so that may be r²SCAN's known excess of magnetism."]}, "run_times": ["r²SCAN+rVV10 relaxation of the starting surface in our DFT code, with other functionals' single points (60 atoms): 2,460 s on 16 vCPUs (AMD EPYC).", "r²SCAN+rVV10 relaxations of a gas in our DFT code, with other functionals' single points, 7 runs (1 to 4 atoms): 29 to 3,196 s each on 8 vCPUs (AMD EPYC, AMD EPYC 9755).", "relaxations with the treatment undone, on the learned potential PET-MAD-S (1.6): 57 s on 32 vCPUs (Intel Xeon).", "r²SCAN+rVV10 relaxations of the surfaces that products leave behind, in our DFT code, with other functionals' single points, 3 runs (59 to 64 atoms): 1,596 to 4,462 s each on 32 vCPUs (AMD EPYC, AMD EPYC 9755, Intel Xeon).", "basin hopping on the learned potentials PET-MAD-XS and PET-MAD-S (1.6), 2 runs (66 atoms): 853 to 923 s each on 16 vCPUs (AMD EPYC, Intel Xeon).", "r²SCAN+rVV10 relaxations of a coverage's candidates in our DFT code, with other functionals' single points, 2 runs (66 atoms): 3,078 to 15,752 s each on 32 vCPUs (AMD EPYC 9755, Intel Xeon).", "relaxations with a learned potential, and not DFT, 3 runs (66 atoms): 2 to 3 s each on one shared H100."]}